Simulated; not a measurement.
{"formula": "C16H18O6", "space_group": "P-1", "property": "orbital make-up of the electronic states", "method": {"name": "r²SCAN+rVV10, with Löwdin's projections of the states", "program": "our DFT code", "known_error": "In our tests on 61 crystals, our DFT code and VASP agreed within 0.05 eV on a centre and 1 point on a share nine times in ten, but another choice of orbitals often changes a share by 10 to 60% of itself, and typically moves a centre by 0.1 eV, or by 0.3 for an early metal's d and 0.7 for a metal's p."}, "notes": ["Our DFT code projects the states on free atoms' orbitals, made orthogonal by Löwdin's method, and our own script averages over energy, so counts and shares are approximate.", "A shell's centre is the mean energy of the middle 80% of its filled states, over all its element's atoms, and its marks are the means around their 10% and 90% points. Its count includes its share of the bonds, so a formally empty shell has one too.", "Energies are from the valence-band top, and states are counted down to −12 eV. A shell may have gaps between its marks, so its centre is a mean and needn't be a level. Weight in a distant band can pull a mark far out, and the centre too.", "The shares of the highest filled and the lowest empty state are means over any states that are degenerate with them. Those within 0.3 eV can differ, since a flatter band nearby can outweigh that state.", "The rest of the states lies in shells that aren't named, such as most elements' outer s, or in no orbital, as between the atoms.", "The remaining notes are on the crystal's structure and ground state.", "In a crystal of molecules, the gap in r²SCAN+rVV10 was typically 35 to 45% narrower than by G₀W₀ in our tests."], "caution": "Some of these results are doubtful; see the notes after them.", "structure": {"cell": {"a": 4.741, "b": 5.569, "c": 13.343, "alpha": 102.32, "beta": 93.86, "gamma": 91.8}, "sites": [["C", "2i", -0.0138, 0.3373, 0.1839], ["C", "2i", 0.121, 0.1212, 0.1602], ["C", "2i", 0.2044, 0.6266, 0.7356], ["C", "2i", 0.3162, 0.2564, 0.5361], ["C", "2i", 0.3159, 0.0628, 0.0787], ["C", "2i", 0.3413, 0.2067, 0.0055], ["C", "2i", 0.4982, 0.3478, 0.635], ["C", "2i", 0.4774, 0.8544, 0.072], ["H", "2i", 0.0611, -0.0016, 0.7386], ["H", "2i", 0.0252, 0.4867, 0.1461], ["H", "2i", 0.1715, 0.396, 0.5219], ["H", "2i", 0.1933, 0.0903, 0.5402], ["H", "2i", 0.2136, 0.3652, 0.0073], ["H", "2i", 0.4486, 0.2135, 0.4713], ["H", "2i", 0.3693, 0.7943, 0.3456], ["H", "2i", 0.3706, 0.4894, 0.367], ["H", "2i", 0.4666, 0.7452, 0.1298], ["O", "2i", 0.0809, 0.9423, 0.2105], ["O", "2i", 0.2585, 0.7807, 0.6839], ["O", "2i", 0.3215, 0.4072, 0.7208]], "relaxed_in": "r²SCAN+rVV10", "starting_structure": "a measured one from the Crystallography Open Database"}, "values": {"filled_shells": {"C 2p": {"electrons_per_atom": 2.7, "centre_eV": -5.01, "lower_mark_eV": -9.1, "upper_mark_eV": -1.3}, "H 1s": {"electrons_per_atom": 0.7, "centre_eV": -5.58, "lower_mark_eV": -10.0, "upper_mark_eV": -2.8}, "O 2p": {"electrons_per_atom": 4.5, "centre_eV": -4.39, "lower_mark_eV": -8.7, "upper_mark_eV": -1.3}}, "shares_within_0.3_eV_of_the_valence_band_top_percent": {"C 2p": 79, "O 2p": 20, "the rest": 1}, "shares_within_0.3_eV_of_the_conduction_band_bottom_percent": {"C 2p": 79, "O 2p": 17, "the rest": 3}, "shares_of_the_highest_filled_state_percent": {"C 2p": 83, "O 2p": 16, "the rest": 1}, "shares_of_the_lowest_empty_state_percent": {"C 2p": 78, "O 2p": 19, "the rest": 3}}, "ground_state": {"method": "r²SCAN+rVV10", "program": "our DFT code", "energy_above_hull_meV_per_atom": 178, "magnetic_order": "none"}, "notes_on_the_results": {"notes": ["What a shell has below the lowest energy that is counted, as in the 2s bands of N, O and F, is left out, so its count can be short. That limit may run through a band here, so the marks and centres of H 1s may depend on it.", "The remaining notes are on the crystal's structure and ground state.", "Its volume ends 9% smaller than in the measured structure from which it began. The calculation leaves out thermal and zero-point expansion."]}, "run_times": {"this_property": ["Our DFT code, r²SCAN+rVV10 single point with density of states (40 atoms, 90 k-points, 600-point k-mesh for the density of states): 60 s on 16 vCPUs (AMD EPYC)."]}}